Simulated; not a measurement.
{"formula": "Na6RhF12", "space_group": "P-1", "property": "refractive index and optical absorption", "method": {"name": "r²SCAN by independent particles, moved to HSE06's gap, without excitons, local fields, phonons or spin–orbit coupling", "program": "dft", "known_error": "We have no test on magnets, and in our tests on 54 other crystals with direct gaps over 1.2 eV, it missed the refractive index measured below the gap by 3% on average."}, "notes": ["The onsets share the error of HSE06's gap. In our one test on a magnet of a 4d or 5d metal HSE06's gap was about 2 eV wider than the measured one, and in 44 magnetic insulators of 3d metals it missed by 0.7 eV on average.", "The remaining notes are on the crystal's structure and ground state.", "r²SCAN can choose the wrong magnetic order, or give one to a crystal that really has none."], "caution": "Some of these results are doubtful; see the notes after them.", "structure": {"cell": {"a": 6.249, "b": 6.482, "c": 6.783, "alpha": 97.74, "beta": 104.57, "gamma": 93.64}, "sites": [["Na", "2i", 0.1912, 0.6113, 0.3256], ["Na", "2i", 0.3237, 0.135, 0.5792], ["Na", "2i", 0.3848, 0.6644, 0.8518], ["Rh", "1a", 0, 0, 0], ["F", "2i", 0.002, 0.7081, 0.9221], ["F", "2i", 0.0627, 0.9554, 0.2799], ["F", "2i", 0.1306, 0.4337, 0.5818], ["F", "2i", 0.2977, 0.0349, 0.012], ["F", "2i", 0.4225, 0.818, 0.5954], ["F", "2i", 0.4604, 0.6312, 0.1782]], "relaxed_in": "r²SCAN", "starting_structure": "a calculated one from the Alexandria database"}, "values": {"refractive_index_at_long_wavelengths": 2.29, "electronic_permittivity": 5.47, "refractive_index_at_589_nm": 1.18, "refractive_index_at_589_nm_by_polarisation": {"at 40° from a": 0.84, "at 47° from b": 1.33, "at 48° from c": 1.36}, "birefringence_at_long_wavelengths": 1.099, "birefringence_at_589_nm": 0.521, "abbe_number": null, "onset_of_direct_absorption_at_1_per_μm_eV": 0.77, "onset_above_band_gap_eV": 0.02, "onset_of_direct_absorption_at_10_per_μm_eV": 0.8, "direct_absorption_at_589_nm_per_μm": 20, "efficiency_of_an_ideal_solar_cell_0.5_μm_thick_by_direct_absorption_percent": 21.7}, "ground_state": {"method": "r²SCAN", "program": "dft", "energy_above_hull_meV_per_atom": 47, "magnetic_order": "ferromagnetic", "kind_of_order_is_decided_in_this_method": false}, "notes_on_the_results": {"notes": ["Every transition is moved up by 0.58 eV, which makes the least direct gap 0.77 eV, as in HSE06. The band gap in HSE06 is 0.74 eV, and without phonons nothing is absorbed between the two.", "The transition across r²SCAN's least direct gap, at Γ, is weak: its Kane energy 2|p|²/m is 0.02 eV, as a mean over polarisations. No transition at that point up to 3.0 eV higher has a mean Kane energy of 1 eV. But absorption is strong just above that gap, so the transition across the least direct gap doesn't describe the edge.", "Some polarisation reaches 1 per μm at 0.77 eV, and at 0.95 eV all of them do, a spread of 0.18 eV. The first polarisation lies at 51° from c and the last at 9° from b, 74° apart.", "Up to 8 eV, the mean ε₂, smoothed by 0.1 eV, has 6 peaks, of which the lowest in energy and the most prominent are 8.0 at 0.9 eV, 3.3 at 2.0 eV, 3.2 at 4.0 eV and 3.0 at 7.8 eV.", "Light of 589 nm lies above the direct gap, so the index there is the real part of a complex one, which we haven't tested and which can change fast with the wavelength. The mean index doesn't rise from 656 nm to 486, where it is 1.99 and 0.96, so it has no Abbe number.", "The mean indices, the absorption, its onsets and the efficiency are from n and k averaged over the three principal polarisations, whose permittivities are the eigenvalues of the complex tensor. The electronic permittivity is the mean of those eigenvalues in the static limit, and so needn't be the mean index squared. At 589 nm the three polarisations have indices of 0.84, 1.32 and 1.36, and coefficients 4πk/λ of 59, 0.39 and 0.08 per μm. The onsets that are given for single polarisations are for linear ones, which needn't be these. Where the polarisations differ much, a real film or powder can be far from their mean, depending on its grains' size and orientation. For the first polarisation, ε₁ is negative, and a flat face would reflect 69% of the light, so the coefficient says how fast light dies away inside the crystal, and not how much of a beam is absorbed. Strong transitions at lower photon energies push at least one polarisation's ε₁ near or below zero there. Local fields and those transitions' lifetimes would move and weaken that resonance, so the values at this wavelength are only rough.", "Sunlight (AM1.5G) offers 58.0 mA/cm² above the band gap of 0.74 eV, of which a film 500 nm thick on a mirror, with no reflection at its front, absorbs 51.0. With only the radiative loss of a perfect absorber with that gap, a film's efficiency would be 21.7%. That is as uncertain as the absorption near the edge.", "At photon energies where a polarisation has a negative ε₁ and an ε₂ under 0.05, it reflects light and hardly absorbs it, so its k counts as zero in the absorption, the onsets and the efficiency.", "The shift exceeds the gap that it corrects, so the strength of the absorption near the edge is uncertain. Where that absorption is strong, the index is uncertain too, even at long wavelengths. In a magnet one shift for all transitions is crude, and those within an ion's own shell, which colour many such crystals, are missing.", "The remaining notes are on the crystal's structure and ground state.", "The crystal's relaxation began in space group R-3 with 19 atoms in the primitive cell, and didn't keep that symmetry.", "The magnetic order is undecided, since the orders that were compared may have ended in different structures or states.", "Without a U, the gap in r²SCAN of a compound with moments on an open d shell can be several times too narrow.", "The ground state leaves out spin–orbit coupling, which is strong on Rh, and can change or remove the moments, and with them the order and any gap."]}, "run_times": {"this_property": ["HSE06 single point with band energies, 3 runs (19 atoms, 36 k-points, spin-polarised): from 33 s to 83 s (both of those: bands at 11 k-points) on 16 vCPUs, summing to 3.0 min.", "PBEsol+U single point, 5 runs (19 atoms, 12 k-points, spin-polarised): 6 to 16 s each on 4 vCPUs, summing to 62 s.", "PBEsol+U search for the lowest filling of the orbitals (19 atoms, 12 k-points, spin-polarised, light settings): 2.4 min on 4 vCPUs (Intel Xeon).", "r²SCAN single point with independent-particle optics (19 atoms, 144 k-points, 141 bands, k·p interpolation between the k-points, spin-polarised): 88 s on 16 vCPUs (Intel Xeon).", "r²SCAN single point with independent-particle optics (19 atoms, 144 k-points, 1 k-point for the optics, 28 empty bands, spin-polarised): 56 s on 16 vCPUs (Intel Xeon).", "Together these used 1.7 vCPU-hours."]}}